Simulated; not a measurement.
{"formula": "Fe3PtAs4", "space_group": "Pm", "property": "orbital make-up of the electronic states", "method": {"name": "r²SCAN, with Löwdin's projections of the states", "program": "our DFT code", "known_error": "In our tests on 61 crystals, our DFT code and VASP agreed within 0.05 eV on a centre and 1 point on a share nine times in ten, but another choice of orbitals often changes a share by 10 to 60% of itself, and typically moves a centre by 0.1 eV, or by 0.3 for an early metal's d and 0.7 for a metal's p."}, "notes": ["Our DFT code projects the states on free atoms' orbitals, made orthogonal by Löwdin's method, and our own script averages over energy, so counts and shares are approximate.", "A shell's centre is the mean energy of the middle 80% of its filled states, over all its element's atoms, and its marks are the means around their 10% and 90% points. Its count includes its share of the bonds, so a formally empty shell has one too.", "Energies are from the Fermi level, and states are counted down to −12 eV, or −17 for As 4s and As 4p. A shell may have gaps between its marks, so its centre is a mean and needn't be a level. Weight in a distant band can pull a mark far out, and the centre too.", "Densities of states are of both spins, and are converged to about 5%, except beside narrow peaks and in dips. Those at the Fermi level are averaged over about 0.1 eV, so beside a steep edge they take in its tail.", "The rest of the states lies in shells that aren't named, such as most elements' outer s, or in no orbital, as between the atoms. Most metals' empty p shells aren't projected on, so their neighbours' counts and shares take in part of that weight.", "These states are calculated without spin–orbit coupling, which would split Pt 5d.", "The remaining notes are on the crystal's structure and ground state.", "r²SCAN puts the magnetic metals Cr, Fe and Co too low in energy beside many of their compounds, so one that has been made can seem unstable, most of all where that element is among its competing phases.", "r²SCAN can give a metal moments that are too large, or that the real one lacks, and can choose the wrong order."], "caution": "The crystal's structure or ground state is in some doubt; see the notes after the results.", "structure": {"cell": {"a": 5.556, "b": 3.549, "c": 6.228, "beta": 89.74}, "sites": [["Fe", "1a", 0, 0, 0], ["Fe", "1a", 0.4997, 0, 0.898], ["Fe", "1b", 0.5133, 0.5, 0.5098], ["Pt", "1b", 0.0143, 0.5, 0.4061], ["As", "1a", 0.3165, 0, 0.2715], ["As", "1a", 0.7971, 0, 0.6289], ["As", "1b", 0.2189, 0.5, 0.788], ["As", "1b", 0.7046, 0.5, 0.1145]], "relaxed_in": "r²SCAN", "starting_structure": "a guess, made by putting other elements into another crystal's structure, and relaxing or resizing it with learned potentials"}, "values": {"filled_shells": {"Fe 3d": {"electrons_per_atom": 6.7, "centre_eV": -2.86, "lower_mark_eV": -5.0, "upper_mark_eV": -0.7}, "Pt 5d": {"electrons_per_atom": 8.8, "centre_eV": -4.36, "lower_mark_eV": -6.4, "upper_mark_eV": -1.9}, "As 4s": {"electrons_per_atom": 1.7, "centre_eV": -11.86, "lower_mark_eV": -13.6, "upper_mark_eV": -5.9}, "As 4p": {"electrons_per_atom": 3.7, "centre_eV": -4.43, "lower_mark_eV": -7.3, "upper_mark_eV": -1.3}}, "states_at_the_fermi_level_per_eV_per_atom": 0.44, "mean_states_per_eV_per_atom_in_ranges_from_the_fermi_level": {"−1.5 to 0 eV": 0.65, "−0.3 to 0 eV": 0.45, "0 to 0.3 eV": 0.48, "0 to 1.5 eV": 0.67}, "shares_at_the_fermi_level_percent": {"Fe 3d": 61, "As 4p": 23, "Pt 5d": 6, "As 4s": 4, "the rest": 6}, "states_at_the_fermi_level_per_eV_per_atom_of_its_element": {"Fe 3d": 0.72, "Pt 5d": 0.19, "As 4s": 0.039, "As 4p": 0.2}}, "ground_state": {"method": "r²SCAN", "program": "our DFT code", "energy_above_hull_meV_per_atom": 166, "magnetic_order": "ferrimagnetic", "kind_of_order_is_decided_in_this_method": false}, "notes_on_the_results": {"notes": ["Within 1.5 eV of the Fermi level the density of states, per eV and atom and averaged over about 0.1 eV, is highest (0.85) at −1.30 eV. Within 1.5 eV of the Fermi level it is lowest (0.42) at −0.10 eV.", "The remaining notes are on the crystal's structure and ground state.", "The magnetic order is undecided, since the lowest states are too close to rank with confidence.", "Against the structure on which the magnetic orders were first compared, the lowest one's relaxation strains the crystal by up to 1.7% and shifts atoms by up to 0.08 Å."]}, "run_times": {"this_property": ["Our DFT code, r²SCAN single point with density of states (8 atoms, 420 k-points, 2,508-point k-mesh for the density of states, spin-polarised): 5.5 min on 16 vCPUs (Intel Xeon)."]}}